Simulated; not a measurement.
{"subject": "Segregation of W to the coincidence interface of Mo(110) with two sheets of graphene", "series": ["Guests at the coincidence interface of Mo(110) with two sheets of graphene, in which the guest changes", "W at the interfaces of Mo (bcc), in which the other material or the faces that meet changes"], "method": "Plane-wave PAW r²SCAN+rVV10, at a cutoff of 450 eV, with no spin–orbit coupling, zero-point energy or entropy. The periodic cell has 184 sites and one guest for every 1.12 nm² of the interface, 10.4 Å from its images. Its size is fixed, and its second interface, whose atoms are held, is 13.3 Å away across the Mo. The learned potential PET-MAD proposed forms at the interface from 47 starts. r²SCAN+rVV10 relaxed 17 of those forms, mostly the likeliest to be lowest. The perfect crystal, in a cell of 128 sites, was searched likewise. The starts had the guest both on sites and in holes, and an atom that it replaces goes to the perfect crystal. A guest beside a vacancy wasn't tried, and a large one may lie lower there. Nor was it tried on the sites of the C or inside that, where it may lie lower. Relaxations ran to 0.015 eV/Å, looser than the program's default, on 4 k-points with a Gaussian smearing of 0.25 eV. Each energy is a single point on 28 k-points, at a smearing of 0.15 eV, with a search for lower electronic states, extrapolated to no smearing. In those the program solves a few k-points and interpolates to the rest, which isn't its default, and the search's trials take a coarser mesh. The other cells' meshes are about as dense. The other methods are such single points on r²SCAN+rVV10's lowest structures, scaled to their own volume of Mo: rev-vdW-DF2 (390 eV, lengths × 1.0015) and RPBE+D4 (390 eV, lengths × 0.9959). Neighbours are an element's atoms up to 1.25 times as far as its nearest. A segregation energy is a form's energy less that of the guest's lowest form in the perfect crystal, so a negative one means that the interface binds it. Whether the guest would dissolve or precipitate isn't tested.", "known_errors": "In our tests on 6 cases at interfaces, twice the area moved the lowest segregation energy by 0.04 eV on average (8% of the mean size, and at most 0.11 eV), and the change in the work of separation by 0.07 eV on average (8% of the mean size, and at most 0.18 eV). Harder searches on other potentials found a form over 0.05 eV lower, in the bulk or at the interface, in none of 20 random cases, and on the faces in 4 of 20. None of those tests had a compound wire or SiO2. ", "lab_check": "Too few measurements could be compared to pass or fail our segregation energies at interfaces. Against the only one, a loosely measured enthalpy at Al's interface with Al₂O₃, r²SCAN bound the guest too weakly, by 57% of the measured size.", "clean_interface": {"method": "r²SCAN+rVV10", "surface_cells_of_wire_and_partner": [16, 22], "angle_between_their_shortest_lattice_vectors_deg": 6.2, "wire_strain_percent": 0, "partner_principal_strains_percent": [-0.1, -2.6], "wire_thickness_A": 13.3, "partner_thickness_A": 5.9, "wire_atoms_in_a_full_layer": 16, "wire_atoms_added_at_the_interface": 0, "wires_outer_layers": [{"atoms": 16, "spacing_from_the_partners_first_layer_A": 2.43}], "pairs_across_the_interface": {"Mo-C": {"shortest_A": 2.25, "within_2.76_A": {"pairs_per_nm2": 33.1, "mean_A": 2.51}}}, "work_of_separation_J_m2": 0.99, "work_of_parting_one_layer_within_the_wire_J_m2": 6.68, "found_by": "learned potentials' searches over translations and the number of the wire's atoms, with the lowest forms relaxed in r²SCAN+rVV10. The orientation and termination were chosen, and the interface was kept sharp."}, "doubts": ["Some of these results are doubtful; see the notes after them."], "in_the_perfect_crystal": [{"form": "in place of Mo", "r²SCAN+rVV10": {"site_without_the_guest": {"neighbours": "14 Mo at a mean 2.90 Å", "Voronoi_volume_A3": 15.5}, "guest_to_neighbours_A": {"Mo": [2.72, 2.72, 2.72, 2.72, 2.72, 2.72, 2.72, 2.72, 3.14, 3.14, 3.14, 3.14, 3.14, 3.14]}, "guest_Voronoi_volume_A3": 15.6, "largest_move_of_the_host_A": 0.0, "guest_Bader_charge_e": -0.18, "guest_Hirshfeld_moment_muB": 0.0}, "rev-vdW-DF2": {"guest_Hirshfeld_moment_muB": 0.0}, "RPBE+D4": {"guest_Hirshfeld_moment_muB": 0.0}}], "at_the_interface": [{"form": "in place of Mo, 3.4 Å from the plane", "such_places_per_nm2": 0.89, "r²SCAN+rVV10": {"site_without_the_guest": {"neighbours": "14 Mo at a mean 2.90 Å", "Voronoi_volume_A3": 15.4}, "guest_to_neighbours_A": {"Mo": [2.66, 2.71, 2.72, 2.72, 2.72, 2.72, 2.75, 2.75, 3.09, 3.12, 3.14, 3.16, 3.16, 3.17]}, "guest_Voronoi_volume_A3": 15.5, "largest_move_of_the_host_A": 0.07, "guest_Bader_charge_e": -0.12, "guest_Hirshfeld_moment_muB": 0.0, "segregation_energy_eV": -0.01}, "rev-vdW-DF2": {"guest_Hirshfeld_moment_muB": 0.0}, "RPBE+D4": {"guest_Hirshfeld_moment_muB": 0.0}}, {"form": "in place of Mo, 3.4 Å from the plane", "such_places_per_nm2": 0.89, "r²SCAN+rVV10": {"site_without_the_guest": {"neighbours": "14 Mo at a mean 2.89 Å", "Voronoi_volume_A3": 15.4}, "guest_to_neighbours_A": {"Mo": [2.71, 2.71, 2.71, 2.71, 2.72, 2.72, 2.73, 2.74, 3.06, 3.08, 3.12, 3.13, 3.15, 3.15]}, "guest_Voronoi_volume_A3": 15.4, "largest_move_of_the_host_A": 0.05, "guest_Bader_charge_e": -0.13, "guest_Hirshfeld_moment_muB": 0.0, "segregation_energy_eV": -0.01}}, {"form": "in place of Mo, 3.4 Å from the plane", "such_places_per_nm2": 0.89, "r²SCAN+rVV10": {"site_without_the_guest": {"neighbours": "14 Mo at a mean 2.89 Å", "Voronoi_volume_A3": 15.3}, "guest_to_neighbours_A": {"Mo": [2.65, 2.7, 2.71, 2.72, 2.72, 2.72, 2.74, 2.74, 3.08, 3.08, 3.12, 3.14, 3.15, 3.15]}, "guest_Voronoi_volume_A3": 15.3, "largest_move_of_the_host_A": 0.04, "guest_Bader_charge_e": -0.11, "guest_Hirshfeld_moment_muB": 0.0, "segregation_energy_eV": -0.01}}, {"form": "in place of Mo, 3.4 Å from the plane", "such_places_per_nm2": 0.89, "r²SCAN+rVV10": {"site_without_the_guest": {"neighbours": "14 Mo at a mean 2.89 Å", "Voronoi_volume_A3": 15.3}, "guest_to_neighbours_A": {"Mo": [2.68, 2.71, 2.72, 2.72, 2.72, 2.72, 2.72, 2.73, 3.07, 3.1, 3.12, 3.13, 3.15, 3.15]}, "guest_Voronoi_volume_A3": 15.4, "largest_move_of_the_host_A": 0.09, "guest_Bader_charge_e": -0.13, "guest_Hirshfeld_moment_muB": 0.0, "segregation_energy_eV": -0.01}}, {"form": "in place of Mo, 3.4 Å from the plane", "such_places_per_nm2": 0.89, "r²SCAN+rVV10": {"site_without_the_guest": {"neighbours": "14 Mo at a mean 2.89 Å", "Voronoi_volume_A3": 15.3}, "guest_to_neighbours_A": {"Mo": [2.66, 2.67, 2.71, 2.72, 2.72, 2.72, 2.72, 2.73, 3.13, 3.14, 3.14, 3.14, 3.14, 3.15]}, "guest_Voronoi_volume_A3": 15.3, "largest_move_of_the_host_A": 0.07, "guest_Bader_charge_e": -0.13, "guest_Hirshfeld_moment_muB": 0.0, "segregation_energy_eV": -0.01}}, {"form": "in place of Mo, 3.4 Å from the plane", "such_places_per_nm2": 0.89, "r²SCAN+rVV10": {"site_without_the_guest": {"neighbours": "14 Mo at a mean 2.89 Å", "Voronoi_volume_A3": 15.3}, "guest_to_neighbours_A": {"Mo": [2.64, 2.71, 2.71, 2.72, 2.72, 2.73, 2.74, 2.74, 3.07, 3.09, 3.12, 3.14, 3.15, 3.16]}, "guest_Voronoi_volume_A3": 15.3, "largest_move_of_the_host_A": 0.07, "guest_Bader_charge_e": -0.11, "guest_Hirshfeld_moment_muB": 0.0, "segregation_energy_eV": -0.01}}, {"form": "in place of Mo, 1.2 Å from the plane (the roomiest site)", "such_places_per_nm2": 0.89, "r²SCAN+rVV10": {"site_without_the_guest": {"neighbours": "10 Mo at a mean 2.86 Å and 10 C at a mean 3.43 Å", "Voronoi_volume_A3": 16.6}, "guest_to_neighbours_A": {"Mo": [2.6, 2.61, 2.7, 2.7, 2.71, 2.74, 3.06, 3.06, 3.13, 3.15], "C": [3.2, 3.22, 3.25, 3.29, 3.45, 3.45, 3.72, 3.74, 3.78, 3.79]}, "guest_Voronoi_volume_A3": 16.7, "largest_move_of_the_host_A": 0.07, "guest_Bader_charge_e": -0.05, "guest_Hirshfeld_moment_muB": 0.0, "segregation_energy_eV": 0.28}}, {"form": "in place of Mo, 1.3 Å from the plane (the tightest site)", "such_places_per_nm2": 0.89, "r²SCAN+rVV10": {"site_without_the_guest": {"neighbours": "3 C at a mean 2.43 Å and 10 Mo at a mean 2.87 Å", "Voronoi_volume_A3": 14.2}, "guest_to_neighbours_A": {"C": [2.26, 2.43, 2.62], "Mo": [2.63, 2.68, 2.7, 2.71, 2.71, 2.73, 3.07, 3.09, 3.11, 3.19]}, "guest_Voronoi_volume_A3": 14.2, "largest_move_of_the_host_A": 0.06, "guest_Bader_charge_e": 0.18, "guest_Hirshfeld_moment_muB": 0.0, "segregation_energy_eV": 0.33}}], "lowest_form": {"segregation_energy_eV": {"r²SCAN+rVV10": -0.01, "rev-vdW-DF2": -0.01, "RPBE+D4": 0.01}, "agreement": "In r²SCAN+rVV10, rev-vdW-DF2 and RPBE+D4 the value is within 0.05 eV of zero."}, "cohesion": {"method": "The cell is parted between its two materials by 13 Å of vacuum, with a dipole correction, and relaxed. The change in the work of separation is the guest's energy on the faces less that in its lowest form at the interface (Rice and Wang's measure), so a positive one strengthens it and a negative one embrittles it. This is ideal brittle parting, with no plasticity, and it matters only as far as the guest gathers there. r²SCAN+rVV10 relaxed 4 of the potential's forms on the faces. The two materials stay joined at the cell's second interface.", "lab_check": "This sort missed its lab check, of the sign of a guest's effect on adhesion. With the guest in the lowest form that counted on either face, r²SCAN (in some cases r²SCAN+rVV10) had the right sign in 12 of 13 cases where it lowers a measured adhesion, and in 6 of 11 where it raises one (3 of 11 before we found values on oxides' faces unsound, and stopped counting them). With the guest kept on the wire's face those were 9 of 13 and 9 of 11. Most of the measurements are loose, and a bare face can be far more reactive than a real one.", "doubts": ["Some of these results are doubtful; see the notes after them."], "with_the_guest_on_the_face_of_the_wire": {"form": "in place of Mo, 2.1 Å beneath the outermost plane of the face of Mo", "r²SCAN+rVV10": {"site_without_the_guest": {"neighbours": "14 Mo at a mean 2.89 Å", "Voronoi_volume_A3": 15.2}, "guest_to_neighbours_A": {"Mo": [2.65, 2.66, 2.72, 2.72, 2.73, 2.73, 2.73, 2.73, 3.07, 3.08, 3.14, 3.14, 3.15, 3.15]}, "guest_Voronoi_volume_A3": 15.3, "largest_move_of_the_host_A": 0.09, "guest_Bader_charge_e": -0.1, "guest_Hirshfeld_moment_muB": 0.0, "change_in_work_function_eV": 0.0, "segregation_energy_eV": 0.0}, "rev-vdW-DF2": {"guest_Hirshfeld_moment_muB": 0.0}, "RPBE+D4": {"guest_Hirshfeld_moment_muB": 0.0}, "change_in_work_of_separation_eV_per_guest": {"r²SCAN+rVV10": 0.01, "rev-vdW-DF2": 0.01, "RPBE+D4": 0.04}, "at_this_coverage": {"r²SCAN+rVV10": {"J_m2": 0.0, "percent_of_the_clean_work": 0.1}}, "agreement": "In r²SCAN+rVV10, rev-vdW-DF2 and RPBE+D4 the value is within 0.05 eV of zero."}, "with_the_guest_on_the_face_of_the_other_material": {"form": "added, 2.0 Å beyond the outermost plane of the face of C", "r²SCAN+rVV10": {"guest_to_neighbours_A": {"C": [2.38, 2.45, 2.88, 2.97]}, "largest_move_of_the_host_A": 0.17, "guest_Bader_charge_e": 0.36, "guest_Hirshfeld_moment_muB": 5.04, "change_in_work_function_eV": 0.17, "segregation_energy_eV": 7.78}, "rev-vdW-DF2": {"guest_Hirshfeld_moment_muB": 4.91}, "RPBE+D4": {"guest_Hirshfeld_moment_muB": 4.95}, "change_in_work_of_separation_eV_per_guest": {"r²SCAN+rVV10": 7.79, "rev-vdW-DF2": 8.1, "RPBE+D4": 8.03}, "at_this_coverage": {"r²SCAN+rVV10": {"J_m2": 1.12, "percent_of_the_clean_work": 112.8}}, "agreement": "The methods agree on the sign. In r²SCAN+rVV10, rev-vdW-DF2 and RPBE+D4 it raises the work of this parting, which isn't the easiest. They span 0.31 eV, or 4% of the largest."}, "notes_on_the_results": {"doubts": ["The host's moves on the faces count from a stored cell, which moves by up to 0.4 Å with no guest.", "In RPBE+D4, on the faces, the program questioned a state or an energy (dispersion_reference_change)."]}}, "structure": {"about": "The lowest form at the interface, relaxed in r²SCAN+rVV10, in Å, from the guest outwards. The interface is normal to z.", "cell": [[1.815, 10.267, 0.0], [-9.982, 5.133, 0.0], [1.536, -0.864, 19.158]], "atoms": "W 0.00 0.00 0.00; Mo 0.89 1.25 2.17; Mo -0.90 -1.30 2.20; Mo -0.89 2.57 -0.02; Mo 2.72 0.00 -0.06; Mo -2.72 -0.01 -0.01; Mo 0.88 -2.58 -0.03; Mo -0.91 -1.29 -2.25; Mo 0.90 1.28 -2.26; Mo 1.84 -1.31 2.10; Mo -1.83 1.29 2.16; Mo 1.82 2.55 -0.03; Mo -1.83 -2.57 0.00; Mo -1.81 1.27 -2.25; Mo 1.80 -1.28 -2.26; Mo 0.00 3.84 2.10; Mo 3.62 1.31 2.12; Mo -0.01 -3.83 2.19; Mo -3.63 -1.27 2.17; Mo -3.61 2.57 -0.06; Mo 3.63 -2.57 -0.09; Mo 0.00 3.85 -2.26; Mo -3.63 -1.29 -2.26; Mo 3.63 1.28 -2.27; Mo 0.00 -3.86 -2.26; Mo 0.00 -0.01 -4.49; C 0.08 0.37 4.61; C -0.33 -0.96 4.53; C 1.44 0.68 4.60; C 0.63 -1.98 4.40; C -0.88 1.39 4.66; C 2.40 -0.33 4.36; C 2.01 -1.66 4.36; C -1.69 -1.30 4.64; C -2.23 1.06 4.47; Mo 4.54 -1.24 2.07; Mo -2.70 3.83 2.14; Mo -2.72 -3.86 2.11; Mo 2.73 -3.87 2.08; Mo -4.56 1.32 2.08; Mo 2.70 3.87 2.17; Mo 0.90 5.12 -0.02; Mo 4.53 2.57 -0.04; Mo -4.55 -2.56 -0.04; C -2.64 -0.28 4.49; Mo 2.72 3.84 -2.26; Mo -2.72 3.85 -2.26; Mo -4.53 1.27 -2.27; Mo -2.72 -3.85 -2.26; Mo 2.71 -3.85 -2.27; Mo 4.54 -1.29 -2.28; Mo -0.91 2.56 -4.48; Mo -2.72 -0.01 -4.48; Mo 2.72 -0.01 -4.50; Mo 0.91 -2.57 -4.49; Mo -5.45 -0.01 -0.07; Mo 1.79 -5.15 -0.04; Mo -1.81 5.15 -0.03; Mo 1.81 2.56 -4.49; Mo -1.81 -2.58 -4.48; C 1.84 2.00 4.76; C 0.22 -3.32 4.58; C -0.49 2.70 4.95; C 3.80 -0.04 4.26; C -3.20 2.07 4.30; C 2.99 -2.67 4.22; C 0.88 2.99 5.02; C -2.08 -2.61 4.92; C 3.21 2.29 4.53; C -4.01 -0.58 4.47; C 4.20 1.30 4.37; C -1.12 -3.61 4.94; C -2.80 3.41 4.48; C -1.46 3.71 4.88; Mo -3.63 2.55 -4.48; Mo 3.62 -2.57 -4.50; C 1.21 -4.31 4.46; C 2.59 -4.00 4.33; C 4.80 -1.04 4.29; C 4.40 -2.37 4.21; C -4.59 1.75 4.31; C -4.41 -1.91 4.57; C -3.45 -2.91 4.87; C 1.28 4.33 5.03; C 3.61 3.63 4.50; Mo -4.52 5.15 -0.06; Mo 0.91 5.12 -4.49; Mo 4.53 2.56 -4.50; Mo -4.55 -2.57 -4.49; Mo -0.89 -1.28 -6.71; Mo 0.90 1.28 -6.71; Mo -1.82 5.13 -4.48; Mo -1.82 1.27 -6.70; Mo -5.45 0.00 -4.49; Mo 1.81 -5.14 -4.50; Mo 1.81 -1.28 -6.73; C -1.08 5.03 5.08; C -3.79 4.40 4.37; C 5.60 1.59 4.42; C 0.81 -5.65 4.66; C 0.31 5.33 5.14; C 3.59 -5.00 4.24; Mo -3.61 6.41 2.13; Mo 3.63 -6.42 2.10; Mo 0.00 3.84 -6.68; Mo 3.62 -6.42 -2.27; Mo -3.63 6.42 -2.27; Mo -3.64 -1.29 -6.69; Mo 0.02 -3.85 -6.71; Mo 3.61 1.27 -6.74; C 0.72 -0.65 7.96; C -2.04 6.03 4.89; C -3.39 5.74 4.54; C 4.99 -4.71 4.30; C 1.12 0.69 7.99; C -0.69 -0.94 8.03; C -1.68 0.05 7.95; C 1.70 -1.64 7.79; C 3.05 -1.34 7.45; Mo -2.73 -3.86 -6.67; Mo -2.75 3.83 -6.70; Mo -4.55 5.13 -4.49; Mo -4.54 1.26 -6.72; C -1.28 1.39 7.99; Mo 4.52 -1.30 -6.72; Mo 2.72 3.84 -6.75; Mo 2.73 -3.85 -6.75; C 0.13 1.68 8.07; C 2.50 0.98 7.80; C 3.45 -0.02 7.51; C 3.19 -6.34 4.36; C -3.06 -0.24 7.75; C -1.09 -2.28 8.13; C -4.01 0.75 7.47; C -2.26 2.37 7.86; C -3.61 2.08 7.49; C 1.30 -2.97 7.94; C 4.02 -2.34 7.29; C -0.09 -3.28 8.06; C -3.45 -1.57 7.86; C 2.89 2.31 7.90; C 0.53 3.02 8.18; C -2.48 -2.58 8.06; Mo 0.02 -0.03 -8.91; C 4.82 0.28 7.51; C 1.92 3.32 8.09; C -1.87 3.71 8.03; C -0.47 4.02 8.10; C 2.29 -3.96 7.82; C 3.63 -3.67 7.45; Mo -0.91 2.53 -8.84; Mo 2.72 -0.01 -8.86; Mo -2.73 0.00 -8.85; C 4.26 2.61 7.87; C 5.40 -2.05 7.33; Mo 0.91 -2.60 -8.93; C -4.82 -1.87 7.82; Mo -1.82 -2.56 -8.84; C -0.49 -4.62 8.16; C -2.88 -3.91 8.05; Mo 1.81 2.58 -8.92; C 5.22 1.59 7.77; C 4.19 -7.33 4.41; C 5.79 -0.73 7.54; C -2.85 4.70 7.90; C -0.07 5.36 8.17; C 1.89 -5.30 8.00; C 0.50 -5.62 8.05; Mo 3.63 -2.57 -8.85; C 4.60 -4.67 7.43; Mo -3.67 2.57 -8.88; Mo -3.66 6.40 -6.71; Mo 3.62 -6.42 -6.75; Mo -4.52 -2.61 -8.85; Mo 0.87 5.15 -8.85; Mo 4.54 2.55 -8.93; Mo -1.82 5.09 -8.82; C -2.45 6.05 8.05; Mo -5.46 -0.03 -8.93; Mo 1.80 -5.13 -8.94; C 2.85 -6.31 7.88; C 4.21 -5.99 7.71; C -3.41 7.06 7.90; Mo -4.56 5.15 -8.91"}, "notes_on_the_results": {"doubts": ["In RPBE+D4, at the interface, the program questioned a state or an energy (dispersion_reference_change)."]}, "run_times": ["r²SCAN+rVV10 stresses of the perfect crystal, for its lattice, in the DFT code (1 atoms): 11 s on 16 vCPUs (AMD EPYC).", "relaxations with the learned potential PET-MAD, which propose the guest's sites, 3 runs (128 to 184 atoms): 197 to 217 s each on 16 vCPUs (AMD EPYC, Intel Xeon).", "r²SCAN+rVV10 relaxation, 23 runs (128 to 184 atoms): 210 to 1,034 s each on 8 vCPUs (AMD EPYC, Intel Xeon).", "r²SCAN+rVV10 single point, with a search for lower electronic states, in the DFT code (128 atoms): 28 s on one H200.", "r²SCAN+rVV10 single point, with a search for lower electronic states, in the DFT code, 9 runs (128 to 184 atoms): 568 to 1,203 s each on 16 vCPUs (AMD EPYC, Intel Xeon).", "rev-vdW-DF2 stresses of the perfect crystal, for its lattice, in the DFT code (1 atoms): 12 s on 16 vCPUs (AMD EPYC).", "rev-vdW-DF2 single point, with a search for lower electronic states, in the DFT code, 3 runs (128 to 184 atoms): 175 to 383 s each on 16 vCPUs (AMD EPYC, Intel Xeon).", "RPBE+D4 stresses of the perfect crystal, for its lattice, in the DFT code (1 atoms): 9 s on 16 vCPUs (AMD EPYC).", "RPBE+D4 single point, with a search for lower electronic states, in the DFT code, 3 runs (128 to 184 atoms): 310 to 558 s each on 16 vCPUs (Intel Xeon).", "r²SCAN+rVV10 single point, with a search for lower electronic states, in the DFT code, 5 runs (184 to 185 atoms): 36 to 100 s each on one H100.", "rev-vdW-DF2 single point, with a search for lower electronic states, in the DFT code, 4 runs (184 to 185 atoms): 29 to 38 s each on one H100.", "RPBE+D4 single point, with a search for lower electronic states, in the DFT code, 4 runs (184 to 185 atoms): 27 to 34 s each on one H100.", "r²SCAN+rVV10 relaxation, 4 runs (184 to 185 atoms): 19 to 83 s each on one H100.", "r²SCAN+rVV10 relaxation, 3 runs (184 to 185 atoms): 717 to 2,533 s each on 16 vCPUs (Intel Xeon)."]}